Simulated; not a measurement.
{"material": "amorphous SiO₂/largely crystalline HfO₂ with an oxide layer of Be, at 10.9×10¹⁴ cations/cm²", "family": "thinner and thicker dipole layers between amorphous silica and largely crystalline hafnia", "design": {"dopant": "Be", "codopant": null, "share": 50, "cations": 12}, "added_cations_1e14_per_cm2": {"Be": 10.88}, "method": "Learned potentials made this structure. NEP89 quenched the two films, and PET-MAD relaxed them, and then, with every mass set to 25 u, melted the middle of the stack at 5000 K, held it at 3200 K for 4.5 ps, cooled it to 1400 K in 9 ps and then to 100 K, and relaxed it. r²SCAN at 500 eV (PAW, Γ point, dipole correction) then relaxed it for up to 12 steps, towards 0.12 eV/Å. Atoms tagged 0 stayed where the potentials put them, and those tagged 2 moved as one body. The undoped stacks' and crystalline oxides' values were calculated beforehand in the DFT code, with the same PAW files. A threshold shift is the vacuum step of a blank, which is the same stack with a layer of HfO₂, less this stack's. The blank's layer has as many cations as this one. What HSE06 adds to the blank is taken from a blank with eight. No cell was tested for whether bonds still join the silica to the hafnia.", "check_against_measurements": "At this dose the method failed its check. With La, Al and Y, mean shifts from the blank were 0.37 V off, where predicting no shift gives 0.29, though the three came out in the measured order. From the stack with no layer, which wasn't the check's zero, they were 0.20 V off. The measured values were interpolated or scaled from other doses, and the other elements and quantities are unchecked at this one. No measured shift was compared for Be.", "limits": "There is no silicon channel, gate metal or fixed charge, and the layer was put at the interface by hand. The potentials have no explicit long-range electrostatics. PET-MAD's energies favour large dipoles more than r²SCAN's do, so it probably exaggerates differences between layers. The slab's free faces can set its gap. The melt's height is fixed by an assumed volume for each oxide, which the added thickness mostly repeats.", "note": "This is one small glass. Its step scatters from glass to glass by 0.6 to 1.2 V, depending on the layer, so only the mean of many is a prediction. A state's shares are as the DFT code divides it among the atoms, and another division would give other shares.", "zero_of_the_shifts": "The blank only adds HfO₂ to HfO₂, which should shift nothing, yet its vacuum step lies 0.41 ± 0.05 V from that of the stack with no layer, for an unknown cause. So the zero of these shifts is unsure by about that much, and those from the blank were mostly more negative than the measured ones. This layer's mean shift is negative from the blank and positive from the stack with no layer, so the calculation doesn't show which way it moves a threshold.", "threshold_shift_of_all_cells_V": {"mean": -0.054, "standard_error": 0.084, "cells": 128, "mean_from_the_stack_with_no_layer": 0.356}, "r2SCAN": {"vacuum_step_hafnia_less_silica_eV": -1.04, "slab_gap_eV": 4.442, "highest_filled_state_shares": {"O": 0.95, "Si": 0.0, "Hf": 0.04, "Be": 0.0}, "lowest_empty_state_shares": {"O": 0.39, "Si": 0.0, "Hf": 0.61, "Be": 0.01}, "threshold_shift_V": -0.398, "largest_force_left_eV_per_angstrom": 0.077, "dopants": {"Be": {"effective_coordination_number": 3.38, "oxygen_bond_angstrom": 1.594, "share_of_its_oxygens_on_Si": 0.48, "share_of_its_oxygens_on_Hf": 0.64}}, "Si_O_Si_bridges": 37, "oxygens_on_one_Si": 22, "O_O_bonds": 0}, "structure_from_the_learned_potentials": {"cell_angstrom": [10.5, 10.5, 28.0], "elements": "O Si Si O O Si Si O O Si O O O O O O Si Si O O O O O Si O O O O O Si O O Si Si Si O O O O O Si O Si O O Si O Si O O O O O O Si Si Si O Si O Si O O O O O Si Si Si O O O O O Hf O O O O O Hf O Hf O Hf O O O O Hf O O O O O Hf O Hf Hf O Hf O O Hf Hf O O O O Hf O O Hf O O Hf Hf O Hf Hf O Hf Hf O O O Hf O O O O Hf O Hf O O Hf Hf O O O O O O O O O Be Be Be Be Be Be Be O O Be Be O O O O Be O O Be Be O", "tags": "100010010110110111110011000011111010011100101100100110011100101100100111222212212121221211222221122221211212112212211212111111212112211222111111111111111111111111111111", "positions_angstrom": [[1.269, 2.828, 10.633], [0.858, 0.258, 6.47], [0.683, 7.931, 6.122], [0.767, 7.976, 7.752], [8.768, 1.525, 15.497], [5.648, 7.048, 6.376], [1.409, 3.101, 6.535], [6.747, 5.06, 14.702], [6.904, 7.275, 5.324], [5.474, 0.758, 14.822], [0.098, 0.678, 10.972], [8.52, 2.298, 7.997], [3.494, 8.802, 12.187], [6.079, 9.018, 12.098], [2.857, 6.079, 7.842], [4.711, 0.628, 11.596], [1.191, 3.077, 12.32], [10.003, 0.513, 15.813], [9.825, 9.048, 12.416], [2.08, 8.957, 9.934], [10.346, 3.455, 6.276], [1.143, 9.414, 5.588], [5.087, 3.197, 11.547], [9.685, 9.906, 11.048], [4.306, 6.373, 5.72], [8.108, 4.556, 6.776], [7.948, 8.412, 7.409], [8.141, 2.042, 5.524], [8.111, 10.325, 10.97], [7.573, 2.563, 9.323], [9.57, 5.825, 11.516], [1.132, 5.8, 9.864], [8.122, 6.186, 10.807], [8.178, 8.204, 5.788], [7.072, 9.11, 10.819], [1.36, 10.481, 7.992], [1.685, 6.778, 5.594], [3.658, 1.859, 9.626], [6.29, 9.267, 9.41], [1.348, 7.296, 11.956], [8.206, 0.493, 6.078], [6.148, 6.028, 7.524], [3.065, 6.203, 14.598], [6.993, 0.261, 7.172], [2.078, 2.074, 13.133], [2.615, 8.012, 11.109], [1.627, 2.932, 8.122], [8.802, 3.104, 6.601], [10.022, 9.086, 9.672], [5.395, 8.51, 7.106], [6.852, 3.969, 9.027], [7.546, 3.216, 13.156], [3.462, 6.837, 10.369], [9.749, 0.4, 6.592], [2.838, 5.842, 6.248], [2.47, 2.916, 9.496], [0.676, 5.856, 11.417], [8.296, 5.943, 9.194], [6.639, 9.308, 7.841], [1.596, 1.596, 5.902], [4.962, 1.855, 10.647], [2.412, 4.269, 5.962], [7.922, 7.766, 10.897], [6.328, 1.627, 9.739], [9.667, 7.594, 5.598], [8.064, 9.692, 5.083], [2.705, 5.781, 9.397], [0.899, 9.18, 8.843], [7.376, 5.182, 8.093], [8.663, 2.666, 10.551], [1.346, 4.706, 12.35], [3.251, 4.317, 9.699], [4.666, 6.623, 21.106], [4.336, 8.372, 22.917], [3.188, 10.123, 22.491], [7.145, 4.873, 22.87], [3.431, 5.417, 15.952], [9.589, 8.376, 22.914], [7.188, 10.126, 20.911], [6.615, 3.321, 16.827], [0.524, 1.373, 21.384], [3.728, 6.916, 18.211], [5.78, 4.872, 21.392], [1.206, 8.652, 18.993], [3.19, 3.122, 22.488], [1.893, 4.878, 22.867], [5.496, 0.842, 16.514], [7.194, 6.617, 20.909], [5.377, 2.405, 14.73], [10.005, 8.563, 17.684], [4.664, 3.123, 21.098], [4.662, 10.126, 21.106], [9.915, 6.626, 21.101], [1.891, 1.373, 22.857], [9.588, 4.878, 22.917], [5.072, 10.374, 18.265], [1.706, 9.735, 13.797], [8.444, 6.623, 22.494], [5.779, 1.375, 21.396], [9.586, 1.369, 22.912], [8.442, 3.124, 22.499], [9.296, 6.87, 14.498], [1.938, 3.127, 20.904], [2.517, 2.658, 18.71], [5.724, 4.47, 12.887], [7.194, 3.124, 20.913], [4.098, 2.969, 17.394], [9.914, 3.127, 21.109], [0.964, 2.917, 17.545], [0.282, 8.305, 13.903], [9.908, 10.123, 21.096], [7.147, 8.373, 22.863], [10.074, 4.451, 17.715], [1.938, 10.12, 20.904], [1.943, 6.622, 20.904], [4.5, 5.024, 17.594], [7.449, 6.932, 18.775], [4.333, 1.378, 22.916], [7.38, 6.814, 15.394], [3.19, 6.622, 22.492], [0.815, 1.157, 15.232], [7.869, 3.251, 15.134], [1.89, 6.557, 18.806], [6.19, 8.154, 14.634], [8.312, 5.106, 18.458], [0.927, 1.2, 19.324], [0.529, 4.877, 21.39], [5.875, 4.768, 19.231], [1.895, 8.375, 22.861], [9.523, 4.528, 15.654], [3.231, 0.498, 18.675], [8.442, 10.122, 22.493], [7.144, 1.377, 22.872], [7.201, 3.191, 18.791], [5.832, 8.427, 19.096], [4.335, 4.869, 22.911], [0.528, 8.377, 21.386], [5.776, 8.374, 21.392], [0.545, 5.027, 19.338], [6.072, 1.463, 19.164], [2.933, 4.67, 18.826], [8.923, 8.216, 19.247], [9.11, 2.678, 18.324], [10.028, 0.242, 17.453], [4.753, 8.936, 16.865], [8.313, 7.613, 16.974], [10.098, 2.791, 12.441], [1.872, 10.299, 19.322], [6.49, 9.289, 13.609], [10.186, 2.1, 10.841], [4.695, 8.662, 15.327], [4.996, 7.718, 17.787], [1.602, 0.853, 13.992], [4.7, 9.73, 11.924], [1.323, 6.354, 14.532], [3.449, 7.816, 14.689], [3.152, 9.161, 13.787], [8.609, 2.969, 12.117], [6.773, 0.176, 14.108], [6.038, 6.539, 17.152], [6.924, 5.485, 11.638], [0.413, 6.652, 17.359], [10.379, 1.645, 18.208], [4.324, 10.111, 14.458], [4.01, 5.494, 13.441], [10.317, 5.776, 14.956], [5.261, 2.466, 16.423], [9.959, 9.358, 15.467]]}, "structure_after_r2SCAN": {"cell_angstrom": [10.5, 10.5, 28.0], "elements": "O Si Si O O Si Si O O Si O O O O O O Si Si O O O O O Si O O O O O Si O O Si Si Si O O O O O Si O Si O O Si O Si O O O O O O Si Si Si O Si O Si O O O O O Si Si Si O O O O O Hf O O O O O Hf O Hf O Hf O O O O Hf O O O O O Hf O Hf Hf O Hf O O Hf Hf O O O O Hf O O Hf O O Hf Hf O Hf Hf O Hf Hf O O O Hf O O O O Hf O Hf O O Hf Hf O O O O O O O O O Be Be Be Be Be Be Be O O Be Be O O O O Be O O Be Be O", "tags": "100010010110110111110011000011111010011100101100100110011100101100100111222212212121221211222221122221211212112212211212111111212112211222111111111111111111111111111111", "positions_angstrom": [[1.352, 2.955, 10.616], [0.858, 0.258, 6.47], [0.683, 7.931, 6.122], [0.767, 7.976, 7.752], [9.053, 1.759, 15.43], [5.648, 7.048, 6.376], [1.409, 3.101, 6.535], [7.078, 5.305, 14.65], [6.904, 7.275, 5.324], [5.695, 1.054, 14.678], [0.161, 0.782, 10.688], [8.52, 2.298, 7.997], [3.609, 8.872, 12.125], [6.188, 9.189, 12.08], [2.857, 6.079, 7.842], [4.712, 0.746, 11.63], [1.305, 3.185, 12.294], [10.286, 0.758, 15.751], [9.986, 9.33, 12.411], [2.128, 8.991, 9.892], [10.346, 3.455, 6.276], [1.143, 9.414, 5.588], [5.192, 3.29, 11.552], [9.766, 10.027, 10.972], [4.306, 6.373, 5.72], [8.108, 4.556, 6.776], [7.948, 8.412, 7.409], [8.141, 2.042, 5.524], [8.188, 10.396, 10.887], [7.622, 2.596, 9.346], [9.622, 5.889, 11.485], [1.197, 5.838, 9.881], [8.162, 6.232, 10.794], [8.178, 8.204, 5.788], [7.159, 9.169, 10.792], [1.36, 10.481, 7.992], [1.685, 6.778, 5.594], [3.738, 1.927, 9.605], [6.32, 9.275, 9.414], [1.405, 7.406, 11.92], [8.206, 0.493, 6.078], [6.148, 6.028, 7.524], [3.347, 6.437, 14.588], [6.993, 0.261, 7.172], [2.288, 2.23, 13.047], [2.702, 8.082, 11.073], [1.627, 2.932, 8.122], [8.802, 3.104, 6.601], [10.056, 9.044, 9.702], [5.395, 8.51, 7.106], [6.852, 3.969, 9.027], [7.762, 3.364, 13.168], [3.528, 6.885, 10.349], [9.749, 0.4, 6.592], [2.838, 5.842, 6.248], [2.536, 2.966, 9.461], [0.721, 5.954, 11.42], [8.294, 5.972, 9.179], [6.639, 9.308, 7.841], [1.596, 1.596, 5.902], [5.02, 1.945, 10.666], [2.412, 4.269, 5.962], [7.985, 7.818, 10.927], [6.395, 1.651, 9.792], [9.667, 7.594, 5.598], [8.064, 9.692, 5.083], [2.759, 5.819, 9.401], [0.899, 9.18, 8.843], [7.376, 5.182, 8.093], [8.75, 2.771, 10.535], [1.367, 4.819, 12.393], [3.329, 4.358, 9.659], [5.136, 6.921, 20.992], [4.806, 8.67, 22.803], [3.657, 10.421, 22.377], [7.615, 5.171, 22.756], [3.714, 5.707, 15.971], [10.059, 8.674, 22.8], [7.657, 10.424, 20.797], [7.002, 3.549, 16.706], [0.994, 1.671, 21.27], [4.17, 7.219, 18.179], [6.25, 5.17, 21.278], [1.617, 8.943, 18.888], [3.66, 3.42, 22.374], [2.362, 5.176, 22.753], [5.81, 1.144, 16.363], [7.663, 6.915, 20.795], [5.512, 2.705, 14.59], [10.391, 8.822, 17.592], [5.133, 3.421, 20.984], [5.132, 10.424, 20.992], [10.384, 6.924, 20.987], [2.361, 1.671, 22.743], [10.058, 5.176, 22.803], [5.492, 10.678, 18.151], [1.971, 9.927, 13.782], [8.913, 6.921, 22.38], [6.248, 1.673, 21.282], [10.056, 1.667, 22.798], [8.912, 3.422, 22.385], [9.608, 7.078, 14.382], [2.408, 3.425, 20.79], [2.928, 2.958, 18.608], [5.864, 4.486, 12.958], [7.664, 3.422, 20.799], [4.499, 3.276, 17.309], [10.384, 3.425, 20.995], [1.387, 3.217, 17.433], [0.5, 8.542, 13.835], [10.378, 10.421, 20.982], [7.617, 8.671, 22.749], [10.516, 4.754, 17.613], [2.408, 10.418, 20.79], [2.412, 6.921, 20.79], [4.9, 5.324, 17.534], [7.853, 7.193, 18.658], [4.802, 1.676, 22.802], [7.693, 7.078, 15.302], [3.66, 6.92, 22.378], [1.112, 1.388, 15.182], [8.295, 3.558, 15.081], [2.32, 6.857, 18.699], [6.536, 8.462, 14.586], [8.739, 5.37, 18.337], [1.357, 1.491, 19.203], [0.999, 5.175, 21.276], [6.33, 5.071, 19.116], [2.365, 8.673, 22.747], [9.941, 4.777, 15.545], [3.662, 0.798, 18.575], [8.911, 10.42, 22.379], [7.614, 1.675, 22.758], [7.638, 3.472, 18.676], [6.276, 8.724, 18.976], [4.804, 5.167, 22.797], [0.998, 8.675, 21.272], [6.246, 8.672, 21.278], [0.981, 5.317, 19.226], [6.508, 1.754, 19.041], [3.367, 4.963, 18.776], [9.314, 8.48, 19.139], [9.538, 2.964, 18.204], [10.383, 0.513, 17.387], [5.121, 9.222, 16.783], [8.726, 7.817, 16.861], [10.236, 2.777, 12.41], [2.305, 10.599, 19.212], [6.7, 9.586, 13.525], [10.294, 2.212, 10.768], [5.028, 8.92, 15.26], [5.41, 8.025, 17.715], [1.889, 1.034, 13.955], [4.792, 9.835, 11.886], [1.645, 6.621, 14.49], [3.8, 8.033, 14.649], [3.4, 9.332, 13.764], [8.749, 3.028, 12.099], [6.986, 0.506, 13.926], [6.414, 6.834, 17.045], [6.99, 5.515, 11.623], [0.824, 6.931, 17.256], [10.799, 1.931, 18.092], [4.59, 10.335, 14.366], [4.227, 5.644, 13.448], [10.675, 6.029, 14.855], [5.606, 2.756, 16.31], [10.21, 9.612, 15.396]]}, "run_times": ["melt and quench of 2 cells with the learned potential PET-MAD, 64 runs (168 atoms): 2,757 to 4,748 s each on 4 vCPUs (AMD EPYC, Intel Xeon).", "r²SCAN relaxation, 128 runs (168 atoms): 110 to 756 s each on 16 vCPUs (AMD EPYC, Intel Xeon).", "HSE06 single point, 4 runs (168 atoms): 396 to 638 s each on 16 vCPUs (AMD EPYC, Intel Xeon)."]}